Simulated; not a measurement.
{"formula": "RbTl3Cl4", "space_group": "Cmmm", "property": "effective masses", "method": {"name": "r²SCAN+rVV10 without spin–orbit coupling or phonons, as the bare bands' conductivity masses, averaged over each edge's carriers at 300 K", "program": "The DFT code and BoltzTraP2 26.3.1", "known_error": "Without spin–orbit coupling, masses in compounds of Tl, Pb, Bi, Po or At can be far off, and in our tests on two lead chalcogenides were about four times the measured ones or more."}, "notes": ["A carrier's mass is the harmonic mean over directions.", "The distance to the next band is the least at one k-point, among the states within 0.1 eV of the edge.", "Spin–orbit coupling on its heavy atoms can change the masses markedly.", "Coordinates of k are in the reciprocal axes of the conventional cell.", "The remaining notes are on the crystal's structure and ground state.", "Without spin–orbit coupling, the gap in r²SCAN+rVV10 of a halide of Tl or Pb is typically about 10% too narrow.", "With spin–orbit coupling a gap in r²SCAN+rVV10 is usually too narrow, so it needn't be nearer the real one than the gap without."], "values": {"electron_mass_mₑ": 0.43, "electron_masses_by_direction_mₑ": {"along a": 0.32, "along c": 0.33, "along b": 1.1}, "electron_density_of_states_mass_mₑ": 0.76, "effective_density_of_conduction_states_at_300_K_per_cm3": 1.6e+19, "conduction_bottom_at": "Γ", "distance_to_the_next_conduction_band_eV": 0.3, "hole_mass_mₑ": 0.49, "hole_masses_by_direction_mₑ": {"along b": 0.48, "along c": 0.49, "along a": 0.49}, "hole_density_of_states_mass_mₑ": 0.74, "effective_density_of_valence_states_at_300_K_per_cm3": 1.6e+19, "valence_top_at": "zone-boundary point k = (0, 1, 0.5)", "distance_to_the_next_valence_band_eV": 0.82}, "structure": {"cell": {"a": 9.059, "b": 12.809, "c": 4.532}, "sites": [["Rb", "2a", 0, 0, 0], ["Tl", "2b", 0.5, 0, 0], ["Tl", "4f", 0.25, 0.25, 0.5], ["Cl", "4h", 0.2524, 0, 0.5], ["Cl", "4i", 0, 0.2509, 0]], "relaxed_in": "r²SCAN+rVV10", "starting_structure": "a calculated one from the Alexandria database"}, "ground_state": {"method": "r²SCAN+rVV10", "program": "dft", "energy_above_hull_meV_per_atom": 31, "magnetic_order": "none"}, "notes_on_the_results": {"notes": ["The valence band comes within 0.02 eV of its top at Γ too."]}, "run_times": {"this_property": ["r²SCAN+rVV10 single point with band energies (8 atoms, 32 k-points, bands at 48 k-points): 8 s on 4 vCPUs (Intel Xeon).", "r²SCAN+rVV10 single point with band energies, 5 runs (8 atoms, 32 k-points): from 7 s (bands at 185 k-points) to 12 s (bands at 252 k-points) on 16 vCPUs (Intel Xeon), summing to 44 s.", "BoltzTraP2, band interpolation and Boltzmann transport (8 atoms, 3 bands, 601 irreducible k-points): 18 s on 4 vCPUs (AMD EPYC).", "Together these used 13 vCPU-minutes."]}}